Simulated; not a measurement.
{"formula": "Hf3ZrO8", "space_group": "P-1", "property": "point defect", "of": {"defect": "O vacancy", "site": ["O", "2i", 0.4289, 0.3458, 0.8335]}, "method": {"name": "HSE06 supercell at one k-point, with the atoms held where r²SCAN left them after a search in PBEsol, and corrected for its size", "program": "VASP 6.6.1, with our DFT code for the band gap and the permittivities, and pydefect 0.10.1 for the correction", "known_error": "Seven anion vacancies' levels were 0.5 eV from measured ones on average."}, "notes": ["VASP then ran HSE06 on three of the defect's structures and on the perfect cell, with the atoms held. Those are the states that were stable in r²SCAN or might become so, and the hybrid hasn't tested any other charge. The valence-band top is the perfect cell's highest level, moved by r²SCAN's step from its k-point to the true top, and the gap of 5.5 eV is HSE06's by our DFT code. These values leave out spin–orbit coupling, which hardly changes the ground state's gap.", "The remaining notes are on the crystal's structure and ground state.", "The gap in r²SCAN is typically 20 to 30% too narrow, by our tests."], "caution": "Some of these results are doubtful; see the notes after them.", "values": {"host_band_gap_eV": 5.51, "stable_charges": [2, 1, 0], "further_charges_may_be_stable": true, "transition_levels": [{"charges": "+2/+1", "above_valence_band_eV": 3.57, "below_conduction_band_eV": 1.94}, {"charges": "+1/0", "above_valence_band_eV": 4.11, "below_conduction_band_eV": 1.41}]}, "structure": {"cell": {"a": 5.124, "b": 5.304, "c": 10.385, "alpha": 89.94, "beta": 89.92, "gamma": 80.54}, "sites": [["Hf", "2i", 0.2232, 0.2082, 0.4791], ["Hf", "2i", 0.2236, 0.2084, 0.9794], ["Hf", "2i", 0.2244, 0.7089, 0.7712], ["Zr", "2i", 0.224, 0.7088, 0.2711], ["O", "2i", 0.0497, 0.9791, 0.1281], ["O", "2i", 0.0504, 0.4769, 0.1206], ["O", "2i", 0.0526, 0.9777, 0.6284], ["O", "2i", 0.0536, 0.4797, 0.6207], ["O", "2i", 0.4289, 0.3458, 0.8335], ["O", "2i", 0.4303, 0.342, 0.3333], ["O", "2i", 0.4306, 0.844, 0.4175], ["O", "2i", 0.4314, 0.8451, 0.9164]], "relaxed_in": "r²SCAN", "starting_structure": "an ordered model of a disordered alloy, made by putting other elements into a structure from the Materials Project or the Crystallography Open Database and relaxing it with the learned potential PET-OMat"}, "ground_state": {"method": "r²SCAN", "program": "our DFT code", "energy_above_hull_meV_per_atom": 0, "magnetic_order": "none"}, "notes_on_the_results": {"notes": ["Charges from +2 to 0 were calculated, in a supercell of 96 atoms whose images lie 10.6 Å apart. There, at one mean-value k-point, away from Γ, VASP relaxed eight defect structures with PBEsol, and then, with r²SCAN, the best at each charge that the defect held. A relaxation stops, often at its first step in the second functional, once it is predicted to gain under 4 meV more in the first or 8 meV in the second, and that gain is counted. One that runs out of steps may have up to 50 meV left. The size correction (after Kumagai and Oba) uses a static permittivity of 15 to 21 by axis. Of three sites it is on the one that is lowest at a charge of +2, by 0.61 and 0.68 eV in PBEsol. Its other charges were started only there, and on another site its levels may differ. Of the eight sites that O has, only three were calculated.", "As the Fermi level rises through the gap, the defect's charge goes from +2 to +1, then 0. (+2/+1) lies 3.57 eV above the valence-band top and 1.94 eV below the conduction-band bottom. (+1/0) lies 4.11 eV above the valence-band top and 1.41 eV below the conduction-band bottom. No negative state was found to be stable in the gap.", "Counting from the valence-band top, the study from r²SCAN's energies, in the same gap, has (+2/+1) at 3.47 eV; (+1/0) at 4.05 eV.", "At a charge of +2, its 2 nearest Hf (at first 2.04 to 2.14 Å away) move about 0.2 Å outwards, and its nearest Zr (at first 2.06 Å away) moves about 0.25 Å outwards. At a charge of +1, with one unpaired electron and 77% of the atoms' spin on one Zr and two Hf, its 2 nearest Hf (at first 2.04 to 2.14 Å away) move about 0.1 Å outwards, and its nearest Zr (at first 2.06 Å away) moves about 0.1 Å outwards. At a charge of 0, its 2 nearest Hf (at first 2.04 to 2.14 Å away) move by under 0.05 Å on average, and its nearest Zr (at first 2.06 Å away) moves by under 0.05 Å on average.", "No run was made at a negative charge, since the search stops where PBEsol shows no level of the defect's own for more electrons, so such a state isn't ruled out.", "HSE06 often makes so wide a gap too narrow, by a few tenths of an eV or, in the widest, by over 2 eV, so levels may lie further from one edge or both than is given, and one just inside the true gap may be missed."]}, "run_times": {"this_property": ["Our DFT code, r²SCAN single point (24 atoms, 40 k-points): 18 s on 4 vCPUs (AMD EPYC).", "Our DFT code, HSE06 single point with band energies (24 atoms, 18 k-points, bands at 2 k-points): 1.8 min on 16 vCPUs (AMD EPYC).", "Our DFT code, r²SCAN single point with band energies (24 atoms, 72 k-points, bands at 4 k-points): 12 s on 16 vCPUs (AMD EPYC).", "Our DFT code, r²SCAN DFPT Γ-point phonons, permittivity and Born charges with their ground state (24 atoms, 40 k-points, further k-points of its own for the field's response): 94 s on 16 vCPUs (AMD EPYC).", "pydefect, finite-size charge corrections, 10 runs: 2 to 3 s each on 4 vCPUs (AMD EPYC), summing to 27 s.", "Its runs, timed or not, include those on the perfect crystal, and the semilocal search for the defect's structures."]}}